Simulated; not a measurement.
{"formula": "Rb2Ac2PaS6", "space_group": "C2/m", "property": "effective masses", "method": {"name": "r²SCAN+rVV10 without spin–orbit coupling or phonons, as the bare bands' conductivity masses, averaged over each edge's carriers at 300 K", "program": "The DFT code and BoltzTraP2 26.3.1"}, "notes": ["A carrier's mass is the harmonic mean over directions.", "The distance to the next band is the least at one k-point, among the states within 0.1 eV of the edge.", "A density-of-states mass is that of one band with both spins which would hold as many carriers.", "The moments are held in their order, which a real crystal may have lost at 300 K. Another order, even of nearly the same energy, can halve or double a heavy mass.", "Values are capped at 50 mₑ. A heavier mass is only rough, and the interpolation's noise can make it far too light.", "In reality an actinide's 5f bands are much changed by spin–orbit coupling and by correlation, which are left out, so the figures for any edge that is made of them are only a rough guide.", "Coordinates of k are in the reciprocal axes of the conventional cell.", "The remaining notes are on the crystal's structure and ground state.", "Few compounds of Pa have been made, so a missing competing phase is likelier than usual.", "A partly filled 5f shell has several states in r²SCAN, and a calculation can end in one that is up to 0.1 eV per atom above the lowest, with another gap and another ranking of the magnetic orders.", "r²SCAN puts the filled 5f levels of protactinium too high and the empty ones too low, so the real gap may be much wider than r²SCAN's.", "With spin–orbit coupling a gap in r²SCAN+rVV10 is usually too narrow, so it needn't be nearer the real one than the gap without.", "r²SCAN+rVV10 can choose the wrong magnetic order, or give one to a crystal that really has none."], "caution": "Some of these results are doubtful; see the notes after them.", "values": {"electron_mass_mₑ": 3.4, "electron_masses_by_direction_mₑ": {"at 8° from a": 2.6, "along b": 2.7, "at 8° from the normal to the ab plane": 8.0}, "electron_density_of_states_mass_mₑ": 4.9, "effective_density_of_conduction_states_at_300_K_per_cm3": 2.7e+20, "conduction_bottom_at": "zone-boundary point k = (0.5, 0.5, −0.5)", "distance_to_the_next_conduction_band_of_its_spin_eV": 0.0, "distance_to_the_conduction_bottom_of_the_other_spin_eV": 0.11, "hole_mass_mₑ": "over 50", "hole_masses_by_direction_mₑ": {"at 3° from a": 44, "along b": "over 50", "at 3° from the normal to the ab plane": "over 50"}, "hole_density_of_states_mass_mₑ": 11, "effective_density_of_valence_states_at_300_K_per_cm3": 9.6e+20, "valence_top_at": "Γ", "distance_to_the_next_valence_band_of_its_spin_eV": 2.21, "distance_to_the_valence_top_of_the_other_spin_eV": 2.26}, "structure": {"cell": {"a": 7.532, "b": 12.854, "c": 8.076, "beta": 108.04}, "sites": [["Rb", "4g", 0, 0.17, 0], ["Ac", "4h", 0, 0.3351, 0.5], ["Pa", "2c", 0, 0, 0.5], ["S", "4i", 0.239, 0, 0.3034], ["S", "8j", 0.2196, 0.1573, 0.6953]], "relaxed_in": "r²SCAN+rVV10", "starting_structure": "a calculated one from the Alexandria database"}, "ground_state": {"method": "r²SCAN+rVV10", "program": "dft", "energy_above_hull_meV_per_atom": 66, "magnetic_order": "ferromagnetic", "kind_of_order_is_decided_in_this_method": false}, "notes_on_the_results": {"notes": ["Holes, whose edge lies at Γ: 44.4 mₑ at 3° from a, 65 along b and 320 at 3° from the normal to the ab plane, with a harmonic mean of 73. Their density-of-states mass, that of one band with both spins which would hold as many carriers as all their valleys do, is 11.3 mₑ. At the edge's own wavevector, the next band of its spin lies 2.32 eV lower. Among the states within 0.1 eV of the edge, that vertical distance falls to about 2.21 eV. The other spin's edge lies about 2.26 eV lower.", "HSE06 puts the conduction bottom at zone-boundary point k = (0, 1, 0), so the electrons' masses may differ from these.", "HSE06 puts the valence top at zone-boundary point k = (0, 1, 0), so the holes' masses may differ from these.", "The gap of these bands, 0.89 eV, is well under HSE06's, 2.23, so their edges may be other states than the real ones, or have other shapes.", "The remaining notes are on the crystal's structure and ground state.", "The ground state's moments on protactinium are the spins alone, without the orbital moments that spin–orbit coupling brings. The real moments on protactinium, and their order, may be quite different, or they may vanish.", "The magnetic order is undecided, since the lowest states are too close to rank with confidence. The spins lie 7.4 Å or more apart and hardly couple, so they would be paramagnetic at all but the lowest temperatures."], "on_the_method": {"known_error": "We have no test on magnets or on bands as narrow as its electrons' and holes', whose masses depend strongly on the functional, and whose real carriers often hop as small polarons."}}, "run_times": {"this_property": ["r²SCAN+rVV10 single point with band energies, 6 runs (11 atoms, 108 k-points, spin-polarised): from 40 s (bands at 9 k-points) to 2.6 min (bands at 320 k-points) on 16 vCPUs, summing to 8.1 min.", "BoltzTraP2, band interpolation and Boltzmann transport (11 atoms, 10 bands, 577 irreducible k-points): 25 s on 4 vCPUs (AMD EPYC).", "Together these used 2.2 vCPU-hours."]}}